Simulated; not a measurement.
{"formula": "SrAuO2", "space_group": "C2/m", "property": "band gap", "method": {"name": "HSE06, without phonons or spin–orbit coupling, but for the values that name the coupling", "program": "dft", "known_error": "In our one test on a compound with trivalent Cu, Ag or Au, the mixed-valent AgO, HSE06's gap was a few tenths of an eV narrower than the measured one, though it often overstates other metals' gaps between d levels."}, "notes": ["If this gap lies between the filled and the empty d levels of Au, excitations within that shell can absorb light far below it.", "HSE06's band edges were sought on its k-mesh, at points where the ground state's bands lie at or near their edges, and where its own levels pointed to a narrower gap. So a place that symmetry doesn't fix is usually taken from those bands, and is only rough.", "The change that spin–orbit coupling makes to the gap is from HSE06 made self-consistent with it.", "Coordinates of k are in the reciprocal axes of the conventional cell."], "structure": {"cell": {"a": 7.088, "b": 9.851, "c": 3.624, "beta": 89.94}, "sites": [["Sr", "4e", 0.25, 0.25, 0], ["Au", "2c", 0, 0, 0.5], ["Au", "2d", 0, 0.5, 0.5], ["O", "4h", 0, 0.2058, 0.5], ["O", "4i", 0.2508, 0, 0.7725]], "relaxed_in": "r²SCAN", "starting_structure": "a calculated one from the Materials Project"}, "values": {"band_gap_eV": 2.88, "gap_type": "indirect", "valence_top_at": "near k = (0, 0.5, 0.5)", "conduction_bottom_at": "zone-boundary point k = (0.5, 0.5, 0.5)", "least_direct_gap_eV": 2.94, "least_direct_gap_at": "zone-boundary point k = (0.5, 0.5, 0.5)", "band_gap_with_spin_orbit_eV": 2.82, "gap_type_with_spin_orbit": "direct, or nearly so", "least_direct_gap_with_spin_orbit_eV": 2.82}, "ground_state": {"method": "r²SCAN", "program": "dft", "energy_above_hull_meV_per_atom": 49, "band_gap_eV": 1.83, "band_gap_with_spin_orbit_eV": 1.8, "magnetic_order": "none"}, "notes_on_the_results": {"notes": ["In hindsight, the test on AgO probably shows no error of HSE06's."]}, "run_times": {"this_property": ["HSE06 single point with band energies, 2 runs (8 atoms, bands at 3 k-points): 11 s (36 k-points) and 14 s (96 k-points) on 16 vCPUs (AMD EPYC).", "HSE06+SOC single point with band energies (8 atoms, 36 k-points, bands at 3 k-points): 58 s on 16 vCPUs (AMD EPYC).", "Together these used 22 vCPU-minutes."]}}